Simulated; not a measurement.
{"formula": "Re3S4Br", "space_group": "P2_1/c", "property": "surface energy and band edges", "of": {"face": "(0 1 1)", "termination": "Br, with S at 1.38 Å beneath it as cut"}, "method": {"name": "r²SCAN on a slab, with HSE06 for the band edges that are marked so", "program": "dft", "known_error": "In our tests on ten faces, ionisation energies were on average 0.4 eV off in HSE06 and 0.8 in r²SCAN, and up to 1.1 and 1.7 too low (MgO), and seven faces' affinities 0.3 and 0.4 eV off on average, and up to 0.9 and 1.2; the surface energy is untested."}, "notes": ["The band edges are the crystal's own, and leave out the face's states in the gap.", "The cut isn't flat, but goes round some atoms.", "The cut breaks 2.0 Re–Br (2.63 Å) bonds per nm², for the two new faces together.", "The slab is bare and stoichiometric. A learned potential (PET-OMat) chose its cut and starting positions, from which r²SCAN relaxed it, with its middle held. A reconstruction may have been missed.", "The values leave out spin–orbit coupling.", "The remaining notes are on the crystal's structure and ground state.", "The gap in r²SCAN is typically 20 to 30% too narrow, by our tests."], "structure": {"cell": {"a": 6.411, "b": 11.577, "c": 11.274, "beta": 113.61}, "sites": [["Re", "4e", 0.0328, 0.064, 0.1555], ["Re", "4e", 0.0346, 0.1445, 0.9425], ["Re", "4e", 0.3065, 0.5225, 0.5617], ["S", "4e", 0.2234, 0.7121, 0.4685], ["S", "4e", 0.2745, 0.0582, 0.8479], ["S", "4e", 0.2838, 0.5948, 0.7542], ["S", "4e", 0.347, 0.1694, 0.1489], ["Br", "4e", 0.0975, 0.1416, 0.3859]], "relaxed_in": "r²SCAN", "starting_structure": "a calculated one from the Materials Project", "slab": {"atoms": 96, "thickness_A": 23.1, "surface_cell": {"a": 6.41, "b": 15.63, "gamma": 83.0}}}, "values": {"surface_energy_J_per_m2": 0.23, "ionisation_energy_eV": 6.65, "electron_affinity_eV": 4.74, "ionisation_energy_hse06_eV": 7.04, "electron_affinity_hse06_eV": 4.54, "gap_at_face_eV": 0.82, "filled_surface_states_above_valence_top_eV": 0.38, "empty_surface_states_below_conduction_bottom_eV": 0.71, "tensile_surface_stress_averaged_over_directions_N_per_m": 0.0, "outer_atoms_move_out_from_slab_middle_A": {"Br": -0.05}}, "ground_state": {"method": "r²SCAN", "program": "dft", "energy_above_hull_meV_per_atom": 0, "magnetic_order": "none"}, "notes_on_the_results": {"notes": ["Another cut of this face gives 0.22 J/m²."]}, "run_times": {"this_property": ["The learned potential PET-OMat, first guess at the structure, which DFT may not use (32 atoms): 9 s on 4 vCPUs (AMD EPYC).", "The learned potential PET-OMat, screening and relaxations of candidate slabs, 4 runs: from 2.0 min (at most 128 atoms, 1 face) to 11 min (at most 200 atoms, 1 face) on 16 vCPUs (AMD EPYC), summing to 25 min.", "r²SCAN relaxation in a fixed cell, 10 runs (cell with vacuum): from 14 s (32 atoms, 6 k-points, 5 steps) to 2.4 min (96 atoms, 8 k-points, 5 steps) on 16 vCPUs, summing to 9.9 min.", "r²SCAN single point, 15 runs: from 14 s (32 atoms, 32 k-points) to 2.2 min (96 atoms, 10 k-points, cell with vacuum) on 16 vCPUs (Intel Xeon), summing to 12 min.", "r²SCAN single point, 4 runs (32 atoms, cell with vacuum): from 38 s (4 k-points) to 1.7 min (8 k-points) on 4 vCPUs (Intel Xeon), summing to 4.3 min.", "r²SCAN single point with band energies, 5 runs (cell with vacuum): from 76 s (64 atoms, 8 k-points, bands at 14 k-points) to 3.5 min (96 atoms, 10 k-points, bands at 17 k-points) on 16 vCPUs (Intel Xeon), summing to 12 min.", "r²SCAN single point with band energies, 2 runs (32 atoms, 12 k-points, bands at 1 k-point): 24 s each on 4 vCPUs (Intel Xeon).", "HSE06 single point with band energies (32 atoms, 12 k-points, bands at 2 k-points): 56 s on 32 vCPUs (Intel Xeon).", "HSE06 single point, 5 runs (cell with vacuum): from 42 s (32 atoms, 4 k-points) to 8.7 min (64 atoms, 6 k-points) on 16 vCPUs (Intel Xeon), summing to 20 min.", "Together these used 22 vCPU-hours.", "These runs were for 5 cuts of its faces together."]}}